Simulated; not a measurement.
{"formula": "YFeO3", "space_group": "Pnma", "property": "band gap", "method": {"name": "HSE06, without phonons or spin–orbit coupling", "program": "dft", "known_error": "In our tests on 44 magnetic insulators of 3d metals, HSE06 missed the measured gap, mostly an edge of absorption, by 0.7 eV on average, and was usually too wide."}, "notes": ["Excitations within a partly filled d shell can absorb light far below this gap.", "Coordinates of k are in the reciprocal axes of the conventional cell.", "The remaining notes are on the crystal's structure and ground state.", "r²SCAN+U can choose the wrong magnetic order, or give one to a crystal that really has none."], "values": {"band_gap_eV": 3.66, "gap_type": "direct", "valence_top_at": "zone-boundary point k = (0, 0.5, 0.5)", "conduction_bottom_at": "zone-boundary point k = (0, 0.5, 0.5)", "least_direct_gap_eV": 3.66, "sizes_of_the_largest_moments_within_atomic_spheres_μB": {"Fe": 3.99}}, "measured": ["The measured optical gap is 2.42 eV, assuming a direct gap, at an unstated temperature, from a Tauc plot of absorption, on a nanopowder, taken here to be of the form with space group Pnma (Wang and Wang, Materials, 2019).", "A measured optical gap includes the effect of vibrations, which usually narrow it, by as much as 1 eV in the widest gaps. The exciton's binding lowers it too, and only some calculations include that. It can lie above a calculated one where the gap is indirect or forbidden, or where it is read from a Tauc plot, which depends on the kind of transition that is assumed.", "Measured: band gap 2.58 eV.", "Measured: band gap 2.6 eV.", "Measured: band gap 2.6 eV (n-type)."], "structure": {"cell": {"a": 5.601, "b": 7.629, "c": 5.285}, "sites": [["Y", "4c", 0.0687, 0.25, 0.4811], ["Fe", "4a", 0, 0, 0], ["O", "4c", 0.459, 0.25, 0.6127], ["O", "8d", 0.1958, 0.558, 0.6929]], "relaxed_in": "r²SCAN+U (U = 2.5 eV on Fe)", "starting_structure": "a measured one from the Crystallography Open Database"}, "ground_state": {"method": "r²SCAN+U", "program": "dft", "energy_above_hull_meV_per_atom": 0, "band_gap_eV": 2.69, "magnetic_order": "antiferromagnetic"}, "run_times": {"this_property": ["HSE06 single point with band energies (20 atoms, 32 k-points, bands at 1 k-point, spin-polarised): 1.7 min on 16 vCPUs (AMD EPYC)."]}}